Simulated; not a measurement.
{"formula": "ThOSe", "space_group": "P4/nmm", "property": "point defect", "of": {"defect": "N on O's site"}, "method": {"name": "HSE06 supercell at one k-point, with the atoms held where r²SCAN left them after a search in PBEsol, and corrected for its size", "program": "VASP 6.6.1, with our DFT code for the band gap and the permittivities, and pydefect 0.10.1 for the correction"}, "notes": ["Charges from +1 to −1 were calculated, in a supercell of 48 atoms whose images lie 10.7 Å apart. There, at one mean-value k-point, away from Γ, VASP relaxed ten defect structures with PBEsol, and then, with r²SCAN, the best at each charge that the defect held. A relaxation stops, often at its first step in the second functional, once it is predicted to gain under 4 meV more in the first or 8 meV in the second, and that gain is counted. One that runs out of steps may have up to 50 meV left. The size correction (after Kumagai and Oba) uses a static permittivity of 22 to 26 by axis.", "Only the nearest neighbours are listed, so longer bonds may be left out.", "A shallow level's depth isn't the hybrid's own, since the model takes its mass and permittivity from the study in r²SCAN.", "The remaining notes are on the crystal's structure and ground state.", "The gap in r²SCAN is typically 20 to 30% too narrow, by our tests.", "With spin–orbit coupling a gap in r²SCAN is usually too narrow, so it needn't be nearer the real one than the gap without."], "caution": "Some of these results are doubtful; see the notes after them.", "values": {"host_band_gap_eV": 1.61, "stable_charges": [0, -1], "transition_levels": [{"charges": "0/-1", "above_valence_band_eV": 0.01, "below_conduction_band_eV": 1.6, "kind": "shallow acceptor"}]}, "structure": {"origin_choice": 2, "cell": {"a": 4.038, "c": 7.071}, "sites": [["Th", "2c", 0.25, 0.25, 0.1876], ["O", "2a", 0.75, 0.25, 0], ["Se", "2c", 0.25, 0.25, 0.6384]], "relaxed_in": "r²SCAN", "starting_structure": "a measured one from the Crystallography Open Database"}, "ground_state": {"method": "r²SCAN", "program": "our DFT code", "energy_above_hull_meV_per_atom": 0, "magnetic_order": "none"}, "notes_on_the_results": {"notes": ["VASP then ran HSE06 on two of the defect's structures and on the perfect cell, with the atoms held. Those are the states that were stable in r²SCAN or might become so, and the hybrid hasn't tested any other charge. The valence-band top is the perfect cell's highest level, moved by r²SCAN's step from its k-point to the true top, and the gap of 1.6 eV is HSE06's by our DFT code. These values leave out spin–orbit coupling, which narrows the ground state's gap by 0.20 eV.", "As the Fermi level rises through the gap, the defect's charge goes from 0 to −1. (0/−1) is shallow: no deeper state of its hole was found, and a hydrogen-like model with a calculated band mass of 0.5 free-electron masses binds it by roughly 0.011 eV. No positive state was found to be stable in the gap.", "Counting from the valence-band top, the study from r²SCAN's energies, in the same gap, has (0/−1) shallow, about 0.011 eV from the valence-band top by a hydrogen-like model.", "At a charge of −1, it has 4 Th at 2.36 Å and 4 O at 2.89 Å, where O had 4 Th at 2.42 Å and 4 O at 2.86 Å.", "In HSE06 some of the charge is in a band at a charge of 0, so that state is left out.", "Much of the conduction-band bottom lies on Th, whose 5f levels r²SCAN misplaces, so the defect's levels are less sure than usual.", "These further numbers aren't settled. A state at a charge of 0 isn't counted, since some of the charge is in a band. If it is counted, then by HSE06's own states, at 0 and −1, (0/−1) lies 0.06 eV above the valence-band top. The energy of so spread a hole depends on the cell. At its one k-point, the perfect crystal's highest filled level lies 0.25 eV below the valence-band top, and the hole gains up to 0.14 eV by exchange with itself."], "on_the_method": {"known_error": "Only two deep acceptors' levels were checked, which were 0.06 and 0.13 eV deeper than measured."}}, "run_times": {"this_property": ["Our DFT code, r²SCAN single point (6 atoms, 72 k-points): 6 s on 4 vCPUs (AMD EPYC).", "Our DFT code, HSE06 single point (6 atoms, 128 k-points): 35 s on 16 vCPUs (AMD EPYC).", "Our DFT code, r²SCAN single point with band energies (6 atoms, 144 k-points, bands at 4 k-points): 7 s on 4 vCPUs (AMD EPYC).", "Our DFT code, r²SCAN DFPT Γ-point phonons, permittivity and Born charges with their ground state (6 atoms, 192 k-points, further k-points of its own for the field's response): 34 s on 16 vCPUs (AMD EPYC).", "pydefect, finite-size charge corrections, 11 runs: 2 to 3 s each on 4 vCPUs, summing to 26 s.", "Its runs, timed or not, include those on the perfect crystal, and the semilocal search for the defect's structures."]}}